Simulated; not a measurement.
{"property": "core-level binding energies and their shifts (XPS)", "surface": "Si(110), with one H on each top Si atom", "species": "H2O2 (hydrogen peroxide), after a reaction on the surface. It is split into 2 × OH (bonded to the surface's Si). Within the adsorbate 1 O–O bond opened. Within the slab 1 Si–Si bond opened.", "structure_from": "r²SCAN+rVV10 in our DFT code relaxed it, after a search with a learned potential. That search was for the whole adsorbate and met this product on the way, so other products may lie lower, and the barrier to it wasn't calculated. In that functional it lies at -4.45 eV from the clean slab and the free adsorbate.", "series": ["Core levels of the products of the adsorption of oxidants on Si(110), with one H on each top Si atom, changing the oxidant", "Core levels of the products of the adsorption of H2O2 on H-ended Si, changing the face"], "slab": "The slab was cut from the bulk crystal, with 5 atomic layers and an H-capped back. The lowest layer and its H are held. Here its cell has 60 Si, 26 H and 2 O in all, on 1.25 nm², which makes 0.80 of the added species per nm².", "definition": "A binding energy is the energy that takes one electron out of that atom's core shell, with the other electrons relaxed and the nuclei held, as in the main line of an X-ray photoelectron spectrum (XPS). It counts from the clean face's vacuum level, with the substrate's own lines held where they are on the clean face, as spectra are aligned in practice. A measured spectrum counts from the sample's Fermi level, and so lies several eV lower, so it's the distances between the lines here, the substrate's included, that compare with one. A shift is this line less the other, so that a positive one is a higher binding energy. Its initial-state part is the change in the depth of the shell's Kohn–Sham level without a hole, and its final-state part is the rest, which is negative where the hole is better screened. Satellites, multiplets and vibrations are left out.", "method": "Plane-wave PAW DFT in VASP 6.6.1, in r²SCAN, HSE06 and PBEsol, all on that one structure, with a cutoff of 450 eV, real-space projectors, Gaussian smearing of 0.05 eV, a shifted 2×2 mesh, and the Coulomb kernel cut off across the vacuum. The PAW files are Si_GW, H and O. Each energy is the difference of two self-consistent total energies, with and without the hole (ΔSCF). The hole is spherical and has no spin, and the rest of the core is frozen. The runs have no spin. The electron leaves the slab. Our own classical correction turns the thin slab, with a hole in every cell, into a thick solid with one hole. It treats the hole as a charge in a layered dielectric (after Komsa and Pasquarello, Phys. Rev. Lett. 110, 095505, 2013), whose permittivity is the slab's own answer to a field in r²SCAN. With a hole the bands' fillings are held, with few or no empty bands, so VASP's warnings of too few bands and of their order are expected. The energy is minimised until a step gains under 3 meV, or for at most 16 steps (twice, if those still gain over 30), in PBEsol from the ground state's orbitals, and then in each other functional from the last one's. That aims at the state which grows out of the ground state, though where the hole pulls an empty level down, electrons can drift into it. HSE06 took one point of that mesh, plus r²SCAN's change from there to the whole mesh. Charges are Bader's, from critic2, and count the hole's own. They're only a rough guide to a shift, since a hole makes its atom's basin swell, and the border between two atoms of one element moves easily. So a species' gain of Bader electrons overstates what the hole draws from the slab, most of all where its atom is bonded to the surface. A bond here is a distance within about 0.4 Å of the sum of two covalent radii.", "scale": "The calculation gives only differences, so each functional is made to match one measured line of each element, which no shift depends on: O 1s at 539.9 eV in H2O gas (as given by Ozaki et al., 2016); Si 2p3/2 at 107.1 eV in SiH4 gas (our estimate from the 107.3 eV that Ozaki et al., 2016 give for Si 2p, which we take for the doublet's centre).", "known_errors": "Our lab check was on bare and ended faces of Si, Ge, diamond and SiC, small organic molecules on Si and Ge, and bare III–V faces. r²SCAN missed 31 measured shifts between two lines of one element in one sample by 0.12 eV on average, or 25% of their mean size (HSE06 by 0.12 eV and PBEsol by 0.14 eV), and by 0.6 at most, and had the right sign in 24 of the 25 of 0.2 eV or more. It missed 6 distances between lines of unlike elements by 0.17 eV on average, or 0.06% (HSE06 by 0.16 eV and PBEsol by 0.24 eV), and by 0.3 at most. In a change of those from one species or surface to another it missed by 0.23 eV, or 25% of the changes' mean size. That met our own marks. On the molecules by which we chose the PAW files, r²SCAN's shifts differed on average from those of all-electron PySCF, whose whole core relaxes, by 0.03 eV for O (2%; 8 molecules; 0.05 eV in the final-state part alone) and 0.18 eV for Si (7%; 6 molecules; 0.11 eV in the final-state part alone). In tests on a few insulators and semiconductors, a line moved by 0.03 eV on average and 0.16 at most with the holes twice as far apart, at the same coverage (21 holes, in PBEsol); by 0.03 eV on average and 0.10 at most with a thicker slab (9 holes, in PBEsol); by 0.01 eV on average and 0.08 at most with a finer k-mesh (15 holes, in PBEsol); by 0.03 eV on average and 0.13 at most with a cutoff of 600 eV and exact projectors (9 holes, in r²SCAN). No shift of a surface species from a free molecule was checked against measurements, and such a one also has the error of the face's vacuum level. The lines are for this coverage, and include the field of the species in the other cells. In three PBEsol tests outside metals, a quarter of the coverage moved a line by 0.14 to 0.37 eV, or 14 to 27% of the species' change to the vacuum level. A line also depends on its structure: bonds 0.02 Å shorter moved one molecule's Hf 4f by 0.22 eV.", "substrate": {"about": "Its own lines are of a hole on one atom near the clean slab's middle, which is only 4 Å under its outermost atoms, moved by their initial-state shifts to the mean of that element's atoms there.", "binding_energy_eV": {"Si 2p3/2": {"r²SCAN": 103.88, "HSE06": 103.96, "PBEsol": 104.03}}, "electronic_permittivity_in_the_slab's_middle_in_r²SCAN": 10.4, "change_of_the_vacuum_level_from_the_clean_face's_in_r²SCAN_eV": -0.27}, "lines": [{"line": "O 1s", "atom": "O1", "which_is": "O in OH, bonded to H, and to Si of the surface", "atoms_like_it_with_itself": 2, "bond_lengths_ang": {"H": [0.97], "surface Si": [1.66]}, "hydrogen_bonds": ["donated to O, 1.85 Å from the H"], "height_over_the_clean_face's_outermost_heavy_atom_ang": -0.6, "binding_energy_eV": {"r²SCAN": 536.42, "HSE06": 536.34, "PBEsol": 536.38}, "shifts": [{"from": "free H2O2's O bonded to H and O", "eV": {"r²SCAN": -4.46, "HSE06": -4.56, "PBEsol": -4.59}, "initial-state_part_in_r²SCAN_eV": -1.2, "final-state_part_in_r²SCAN_eV": -3.26}], "in_r²SCAN": {"bader_charge_without_and_with_the_hole_e": [-1.48], "species'_gain_of_bader_electrons_with_the_hole": 0.26, "range_of_the_like_atoms'_initial-state_shifts_from_this_one_eV": [0.0, 0.2], "correction_for_the_hole's_images_already_included_eV": 2.21}}, {"line": "Si 2p3/2", "atom": "Si2", "which_is": "surface Si bonded to 3 Si, and to O of the species", "atoms_like_it_with_itself": 1, "bond_lengths_ang": {"Si": [2.34, 2.34, 2.34], "species O": [1.66]}, "height_over_the_clean_face's_outermost_heavy_atom_ang": -2.0, "binding_energy_eV": {"r²SCAN": 104.65, "HSE06": 104.71, "PBEsol": 104.7}, "shifts": [{"from": "the substrate's own line", "eV": {"r²SCAN": 0.77, "HSE06": 0.75, "PBEsol": 0.67}, "initial-state_part_in_r²SCAN_eV": 0.44, "final-state_part_in_r²SCAN_eV": 0.33}], "in_r²SCAN": {"bader_charge_without_and_with_the_hole_e": [0.92, -0.36], "correction_for_the_hole's_images_already_included_eV": 2.13}}, {"line": "Si 2p3/2", "atom": "Si3", "which_is": "surface Si bonded to H and 2 Si, and to O of the species", "atoms_like_it_with_itself": 1, "bond_lengths_ang": {"H": [1.5], "Si": [2.37, 2.38], "species O": [1.68]}, "height_over_the_clean_face's_outermost_heavy_atom_ang": 1.3, "binding_energy_eV": {"r²SCAN": 105.27, "HSE06": 105.33, "PBEsol": 105.28}, "shifts": [{"from": "the substrate's own line", "eV": {"r²SCAN": 1.39, "HSE06": 1.37, "PBEsol": 1.25}, "initial-state_part_in_r²SCAN_eV": 0.59, "final-state_part_in_r²SCAN_eV": 0.8}], "in_r²SCAN": {"bader_charge_without_and_with_the_hole_e": [1.51, 0.51], "correction_for_the_hole's_images_already_included_eV": 2.39}}], "agreement_of_the_functionals": {"shifts_whose_sign_they_agree_on": 3, "shifts_whose_sign_they_disagree_on": 0, "their_mean_span": "0.12 eV, or 6% of the shifts' mean size"}, "clean_face's_top_atoms'_binding_energies_in_r²SCAN_eV": ["Si bonded to H and 3 Si, 0.0 Å deep: 104.13", "Si bonded to 4 Si, 1.9 Å deep: 103.92"], "structure": {"about": "In Å, with z along the outward normal. The atoms with lines are numbered, and the rest of the species and the slab's nearest atoms follow.", "cell_ang": [[11.531, 0.0, 0.0], [0.0, 10.872, 0.0], [0.0, 0.0, 22.0]], "atoms": ["O1 0.00 0.00 0.00", "Si2 0.00 0.91 -1.39", "Si3 0.01 -1.78 1.96", "O 0.07 -0.21 2.56", "H -0.01 0.48 0.85", "H -0.41 -0.05 3.37", "H -0.01 -2.67 3.16", "Si 0.00 -0.56 -3.21", "Si -1.94 2.21 -1.34", "Si 1.95 2.21 -1.34", "Si 2.04 -2.21 0.82", "Si -2.04 -2.21 0.82", "H -1.89 2.61 1.79", "H 1.90 2.61 1.79", "H 2.69 -3.26 1.67", "H -2.69 -3.26 1.66", "H 0.00 -5.11 1.81"]}, "run_times": ["the ground state of a slab in VASP, in PBEsol and then r²SCAN, with its answer to a field (88 atoms): 709 s on 16 vCPUs (AMD EPYC).", "the ground state of a slab in VASP, in PBEsol and then r²SCAN and then HSE06 (88 atoms): 518 s on 16 vCPUs (AMD EPYC).", "a core hole of a slab in VASP, in PBEsol and then r²SCAN, 3 runs (88 atoms): 274 to 352 s each on 16 vCPUs (AMD EPYC, Intel Xeon).", "a core hole of a slab in VASP, in PBEsol and then r²SCAN and then HSE06, 3 runs (88 atoms): 299 to 412 s each on 16 vCPUs (AMD EPYC, Intel Xeon)."]}